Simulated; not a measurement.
{"formula": "Mg2GaPN4", "space_group": "Pmn2_1", "property": "dielectric response", "method": {"name": "r²SCAN perturbation theory, at 0 K", "program": "dft", "known_error": "In our tests against measurements, in r²SCAN, electronic permittivities of main-group and closed-shell compounds were typically 4% too high (65 crystals), and static ones under 20 were 4% off (85, mostly measured at room temperature)."}, "notes": ["The indices and the reflectance, at normal incidence, hold well below the gap and above the vibrations, and the polarisability is by Clausius and Mossotti's relation. A single permittivity is a mean over directions, and the single index and the reflectance follow from the mean electronic permittivity. The principal indices are listed lowest first, and the birefringence is their spread.", "Tensors have x along a and y in the plane of a and b, and a Born tensor is that of the atom at its site's listed position, with a row for each direction of the field. An element's sites are numbered in the structure's order.", "The listed frequencies are harmonic, at Γ and transverse, with each degenerate set given once. Stability away from Γ wasn't calculated.", "The static permittivity is for a cell that keeps its shape, so it leaves out any part from a piezoelectric strain.", "The remaining notes are on the crystal's structure and ground state.", "The gap in r²SCAN is typically 20 to 30% too narrow, by our tests."], "caution": "Some of these results are doubtful; see the notes after them.", "values": {"static_permittivity": 8.68, "electronic_permittivity": 4.36, "ionic_permittivity": 4.32, "refractive_index": 2.09, "principal_refractive_indices": [2.026, 2.091, 2.145], "birefringence": 0.12, "reflectance_below_the_gap": 0.124, "electronic_polarisability_Å3_per_formula_unit": 11.1, "static_permittivity_tensor": [[9.66, 0, 0], [0, 7.29, 0], [0, 0, 9.11]], "electronic_permittivity_tensor": [[4.6, 0, 0], [0, 4.1, 0], [0, 0, 4.37]], "born_charges_e": [{"site": "Mg", "mean": 1.96, "tensor": [[1.71, 0.08, -0.02], [0.05, 2.13, 0], [0.03, 0.14, 2.02]]}, {"site": "Ga", "mean": 2.69, "tensor": [[3.12, 0, 0], [0, 2.15, -0.05], [0, 0.31, 2.81]]}, {"site": "P", "mean": 3.34, "tensor": [[3.86, 0, 0], [0, 2.79, 0.19], [0, -0.59, 3.36]]}, {"site": "N1", "mean": -2.43, "tensor": [[-1.96, 0, 0], [0, -2.72, 0.44], [0, 0.65, -2.6]]}, {"site": "N2", "mean": -2.43, "tensor": [[-1.92, 0, 0], [0, -1.98, -0.33], [0, -0.16, -3.4]]}, {"site": "N3", "mean": -2.54, "tensor": [[-3.26, -0.44, -0.29], [-0.29, -2.26, -0.24], [-0.21, -0.1, -2.11]]}], "infrared_active_frequencies_cm-1": [177, 200, 227, 256, 282, 282, 294, 297, 325, 373, 393, 394, 422, 430, 458, 472, 482, 517, 522, 527, 601, 617, 623, 636, 641, 657, 695, 705, 783, 839, 869, 886, 913, 914, 934], "permittivity_that_each_adds": [0.0, 0.01, 0.12, 0.0, 0.02, 0.02, 0.03, 0.0, 0.02, 0.35, 0.0, 0.64, 0.57, 0.19, 0.0, 0.29, 0.0, 0.02, 0.03, 0.0, 0.0, 0.2, 0.3, 0.35, 0.11, 0.0, 0.09, 0.01, 0.44, 0.02, 0.07, 0.05, 0.12, 0.22, 0.05], "other_optical_frequencies_cm-1": [156, 192, 253, 324, 386, 463, 504, 573, 703, 818], "highest_polar_longitudinal_frequency_cm-1": 1021}, "structure": {"cell": {"a": 6.144, "b": 5.633, "c": 5.075}, "sites": [["Mg", "4b", 0.2479, 0.171, 0], ["Ga", "2a", 0, 0.3542, 0.4933], ["P", "2a", 0, 0.6644, 0.9904], ["N", "2a", 0, 0.3924, 0.1112], ["N", "2a", 0, 0.6553, 0.667], ["N", "4b", 0.2226, 0.8126, 0.089]], "relaxed_in": "r²SCAN", "starting_structure": "a calculated one from the Alexandria database"}, "ground_state": {"method": "r²SCAN", "program": "dft", "energy_above_hull_meV_per_atom": 34, "magnetic_order": "none"}, "notes_on_the_results": {"notes": ["The k-mesh may be coarse for the vibrations. It wasn't refined further, since a small error in their forces would change the static permittivity by under 4%.", "Of the 4.32 that the ions add to the mean permittivity, 0.64 comes from the vibration at 394 cm⁻¹ (kinetic energy 38% N, 27% P, 19% Mg and 16% Ga), 0.57 from that at 422 cm⁻¹ (55% Mg, 27% N and 10% Ga) and 0.44 from that at 783 cm⁻¹ (70% N and 29% P). The lowest vibration that adds 0.1 or more is at 227 cm⁻¹ (46% Ga, 38% Mg and 15% N), and adds 0.12. The polar vibrations' mean frequency, weighted by what each adds and taken over inverse squares, is 469 cm⁻¹.", "The lowest optical vibration's kinetic energy is 73% Ga and 14% N, and the highest one's 80% N and 19% P."]}, "run_times": {"this_property": ["r²SCAN DFPT Γ-point phonons, permittivity and Born charges with their ground state (16 atoms, 54 k-points, further k-points of its own for the field's response): 47 s on 16 vCPUs (AMD EPYC)."]}}